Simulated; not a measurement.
{"formula": "Ti8VBi2", "space_group": "C2/m", "property": "magnetic ground state among collinear orders", "method": {"name": "r²SCAN", "program": "dft", "known_error": "On metals of V to Ni other than oxides and halides in our tests, it told rightly whether a magnet has a net moment or is an antiferromagnet in 82 of 96, made strong magnets' net moments 14% too large on average, and gave moments to 13 of 22 that have no magnetic order. Its competing phases and elements may have used any of our builds. Put on one zero, their energies agreed within 0.13 meV per atom in nine of ten, but about one magnetic run in fifty ended in another state."}, "notes": ["The moments are spins alone, and a site's is that within a sphere whose radius is about 0.4 of its atom's shortest bond.", "A label such as Ti1 counts that element's sites, in the structure's order.", "The values with spin–orbit coupling rest on a further run, with no atom moved and the spins started along c. All the others leave it out.", "Plain r²SCAN's moments in the antiferromagnetic metals that we tested were about right where the measured ones are large, but 1 to 2 μB too high where those are about 2 μB or less. Plain r²SCAN also gives moments, small or large, to many metals that have no magnetic order."], "caution": "Some of these results are doubtful; see the notes after them.", "values": {"magnetic_order": "antiferromagnetic", "kind_of_order_is_decided_in_this_method": true, "net_moment_μB_per_formula_unit": 0.0, "site_moments_μB": {"Ti1": [0.51, -0.51], "Ti2": [0.15, -0.15], "Ti3": [0.81, -0.81], "Ti4": [0.42, -0.42], "V": [0.88, -0.88]}, "with_spin_orbit": {"sizes_of_spin_moments_μB": {"Ti": {"from": 0.16, "to": 0.82}, "V": 0.88}}, "without_it_on_the_same_k_points": {"sizes_of_spin_moments_μB": {"Ti": {"from": 0.15, "to": 0.82}, "V": 0.88}}, "list_of_orders": [{"order": "spins opposed in all of the Ti1–V pairs at 2.43 Å and all of the Ti4–V pairs at 2.89 Å (0.4 to 0.8 μB on only 3/4 of the Ti)", "energy_meV_per_magnetic_atom": -24}, {"order": "spins opposed in all of the Ti2–V pairs at 2.38 Å (0.4 to 0.9 μB on only half of the Ti and 0.6 μB on V)", "energy_meV_per_magnetic_atom": -17.3}, {"order": "spins opposed in all of the Ti4–V pairs at 2.89 Å (0.2 to 0.8 μB on only half of the Ti and 0.4 μB on V)", "energy_meV_per_magnetic_atom": 0}]}, "structure": {"cell": {"a": 14.406, "b": 4.81, "c": 6.292, "beta": 112.11}, "sites": [["Ti", "4i", 0.1021, 0, 0.4075], ["Ti", "4i", 0.1374, 0, 0.8763], ["Ti", "4i", 0.3375, 0, 0.8365], ["Ti", "4i", 0.4957, 0, 0.2514], ["V", "2a", 0, 0, 0], ["Bi", "4i", 0.3061, 0, 0.3244]], "relaxed_in": "r²SCAN", "starting_structure": "a calculated one from the Alexandria database"}, "ground_state": {"method": "r²SCAN", "program": "dft", "energy_above_hull_meV_per_atom": 78}, "notes_on_the_results": {"notes": ["By their coarse meshes of k-points, the list's energies can be several meV off.", "Spins are opposed in all of the Ti1–V pairs at 2.43 Å and in none of the Ti1–Ti3 pairs at 3.15 Å.", "This is the lowest state found from 35 collinear starts. The list's distances and energies, per magnetic atom, are from rougher runs with fewer k-points, on one structure close to the final one. The order that ends lowest has all of Ti2–V at 2.38 Å, all of Ti1–V at 2.43 Å and all of Ti4–V at 2.89 Å opposed. With the two compared states relaxed and with the full k-points, this state lies 20 meV per magnetic atom below parallel spins. The atoms that count as magnetic here are half of the Ti and all of the V."]}}